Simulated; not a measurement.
{"subject": "Diffusion of P along the Σ5 (001) twist boundary of Rh (fcc)", "series": ["Solutes and the host's own atoms diffusing along the Σ5 (001) twist boundary of Rh (fcc), in which the moving element changes", "Diffusion of P along grain boundaries of Rh (fcc), in which the boundary changes", "Diffusion of P along the Σ5 (001) twist boundary of metals, in which the host changes"], "method": "Plane-wave PAW r²SCAN, at a cutoff of 450 eV, with no spin–orbit coupling, zero-point energy, tunnelling or entropy. The periodic cell has 150 sites and one defect, 8.5 Å from its images. Its size is fixed, as are the atoms at its second boundary, 13.6 Å away on one side and 15.4 Å on the other side. The perfect crystal's cell has 108 sites, and meshes that are about as dense. A learned potential proposed the defect's forms and the hops between them, some of several atoms at once, within about 4.5 Å of the boundary. An optimiser of ours then relaxed on r²SCAN's forces the forms that might be lowest, and the forms and saddles of the lowest routes, aiming at 0.03 eV/Å, on 5 k-points and with a Gaussian smearing of 0.25 eV. Those runs had no spin. It passed by those of the host's hops that the potential, corrected by the case's DFT results, put about 0.3 eV or more under their route's top. For some lesser hop it found only a path that stays under the route's top, and no saddle. Hops in which atoms pass from site to site in a ring round the cell were left out. Each relaxed hop was traced from end to end, in steps that move no atom by more than about 1 Å, so a short one may have no points but its ends and its top. No frequencies were calculated. Each energy is a single point on 27 k-points, with a search for lower electronic states, extrapolated from a smearing of 0.15 eV. There the program solves a few k-points and interpolates to the rest, and the search's trials take a coarser mesh. The other methods are such single points on r²SCAN's deciding structures, on 27 k-points, scaled to their own volume of Rh: PBEsol (360 eV, lengths × 0.9943) and RPBE (360 eV, lengths × 1.0142). Lengths, charges and moments are r²SCAN's. A route is a chain of hops that carries P on without end, at least partly along the named direction, and its migration barrier is its highest point over that defect's lowest form. A guest and its vacancy or extra atom travel together, within about half the cell's width, so routes on which they part are left out. Each activation energy counts from the lowest state in its own cell, so where the boundary binds the mover it can have a higher one than the crystal and still carry more. An activation energy adds the cost of forming that defect from the lowest state of P in the same cell, with the host's atoms taken from or given to the perfect crystal.", "known_errors": "In random cases without a gap, a second search, twice as hard and on another potential, changed the easiest direction's value by 0.03 eV on average (2% of the mean value), and by over 0.1 eV in 4 of 32, and the other direction's by 0.02 eV on average (1% of the mean value), and by over 0.1 eV in 3 of 32. In tests, mostly of metals' grain boundaries, a new search in a cell of about twice the area changed the easiest direction's value by 0.15 eV on average (8% of the mean value), and by over 0.1 eV in 7 of 12, and the other direction's by 0.13 eV on average (6% of the mean value), and by over 0.1 eV in 3 of 11. One ordered boundary or interface at 0 K isn't a real one, which is more disordered and has many routes.", "lab_check": "This sort missed its lab check, of activation energies in metals. Differences between guests in one metal were off by 0.41 eV, or 148% of their measured size. Differences between metals' self-diffusion were off by 0.50 eV, or 54% of their measured size. Most guests' measurements are of the triple product, which includes segregation, and were compared with the route's top over the guest in the perfect crystal. The median of three of our higher-energy boundaries stood for a polycrystal. Each was taken in its easiest direction, though a real polycrystal needs the harder ones too.", "clean_boundary": {"method": "r²SCAN", "crystal": "fcc", "sigma": 5, "disorientation_deg": 36.87, "energy_J_m2": 1.203, "excess_volume_A": 0.25, "work_of_separation_J_m2": 4.09, "roomiest_hole_radius_A": 2.0, "roomiest_hole_radius_in_the_bulk_A": 1.9, "repeat_in_coincidence_cells": 1, "found_by": "A search of 1,241 trials on interatomic potentials, ranked by the learned PET-MAD, varied the grains' slide, the boundary's number of atoms and its repeat, at the crystal's composition. r²SCAN relaxed the lowest candidates, and this is the lowest of those that ended soundly, or the simplest that ties with it. Another form lies within 3% of its energy."}, "in_the_perfect_crystal": [{"defect": "P on a site", "searched": {"PET-MAD": {"starts": 5, "forms": 1}, "r²SCAN": {"forms": 1}}, "forms": [{"form": "A", "P": {"neighbours_A": {"Rh": [2.61, 2.62, 2.63, 2.64, 2.65, 2.67, 2.67, 2.68, 2.68, 2.7, 2.71, 2.71]}, "next_atom_beyond_those_A": 3.76, "Voronoi_volume_A3": 13.4, "from_the_nearest_Rh_site_A": 0.06, "Bader_charge_e": -0.1}, "over_the_lowest_form_eV": {"r²SCAN": 0.0}}], "lowest_form_over_the_lowest_state_of_P_here_eV": {"r²SCAN": 0.0, "PBEsol": 0.0, "RPBE": 0.0}}, {"defect": "P in place of Rh, with one Rh vacancy", "searched": {"PET-MAD": {"starts": 20, "forms": 6, "paths": 21}, "r²SCAN": {"forms": 1, "paths": 2, "further_tops_looked_at": 1}}, "forms": [{"form": "A", "P": {"neighbours_A": {"Rh": [2.26, 2.26, 2.27, 2.27]}, "next_atom_beyond_those_A": 3.0, "Voronoi_volume_A3": 16.0, "from_the_nearest_Rh_site_A": 1.34, "Bader_charge_e": 0.22}, "emptiest_Rh_site_before_it_was_emptied": {"neighbours_A": {"Rh": [2.69, 2.69, 2.69, 2.69, 2.69, 2.69, 2.69, 2.69, 2.69, 2.69, 2.69, 2.69]}, "next_atom_beyond_those_A": 3.8, "Voronoi_volume_A3": 13.7}, "nearest_atom_to_that_site_now_A": 1.35, "P_to_that_A": 1.35, "over_the_lowest_form_eV": {"r²SCAN": 0.0}}], "lowest_form_over_the_lowest_state_of_P_here_eV": {"r²SCAN": 1.33, "PBEsol": 1.72, "RPBE": 1.25}, "main_hops": [{"hop": 1, "between_forms": ["A", "A"], "atoms_that_move_A": [["Rh", 2.58], ["Rh", 2.58], ["P", 1.9]], "P_at_the_top": {"neighbours_A": {"Rh": [2.22, 2.33, 2.33, 2.4, 2.4, 2.63, 2.67, 2.67]}, "next_atom_beyond_those_A": 2.9, "Voronoi_volume_A3": 12.1, "Bader_charge_e": 0.1}, "top_over_its_two_ends_eV": {"r²SCAN": [0.74, 0.74]}, "top_over_the_lowest_form_eV": {"r²SCAN": 0.74}}], "lowest_route_in_any_direction": {"hops_in_a_repeat": 2, "repeat_A": 3.8, "highest_hop": 1, "migration_barrier_eV": {"r²SCAN": 0.74, "PBEsol": 0.79, "RPBE": 0.65}}}, {"defect": "P as an interstitial, or on a site beside an interstitial Rh atom", "searched": {"PET-MAD": {"starts": 41, "forms": 2, "paths": 21}, "r²SCAN": {"forms": 2, "paths": 3}}, "forms": [{"form": "A", "P": {"neighbours_A": {"Rh": [2.15, 2.15, 2.15, 2.15, 2.15, 2.15]}, "next_atom_beyond_those_A": 3.33, "Voronoi_volume_A3": 9.9, "from_the_nearest_Rh_site_A": 1.9, "Bader_charge_e": 0.57}, "over_the_lowest_form_eV": {"r²SCAN": 0.0}}, {"form": "B", "P": {"neighbours_A": {"Rh": [2.06, 2.06, 2.06, 2.06]}, "next_atom_beyond_those_A": 3.16, "Voronoi_volume_A3": 11.9, "from_the_nearest_Rh_site_A": 1.64, "Bader_charge_e": 0.93}, "over_the_lowest_form_eV": {"r²SCAN": 2.03}}], "lowest_form_over_the_lowest_state_of_P_here_eV": {"r²SCAN": 1.03, "PBEsol": 1.43, "RPBE": 0.8}, "main_hops": [{"hop": 1, "between_forms": ["A", "B"], "atoms_that_move_A": [["P", 1.64]], "P_at_the_top": {"neighbours_A": {"Rh": [2.03, 2.03, 2.03, 2.19]}, "next_atom_beyond_those_A": 2.81, "Voronoi_volume_A3": 11.4, "Bader_charge_e": 0.9}, "top_over_its_two_ends_eV": {"r²SCAN": [2.13, 0.11]}, "top_over_the_lowest_form_eV": {"r²SCAN": 2.13}}], "lowest_route_in_any_direction": {"hops_in_a_repeat": 2, "repeat_A": 2.69, "highest_hop": 1, "migration_barrier_eV": {"r²SCAN": 2.13, "PBEsol": 2.21, "RPBE": 1.97}}}], "at_the_boundary": [{"defect": "P on a site", "searched": {"PET-MAD": {"starts": 36, "forms": 20}, "r²SCAN": {"forms": 8}}, "forms": [{"form": "A", "P": {"height_A": 1.44, "neighbours_A": {"Rh": [2.25, 2.41, 2.43, 2.43, 2.45, 2.46, 2.61, 2.73, 2.8]}, "next_atom_beyond_those_A": 3.14, "Voronoi_volume_A3": 12.6, "from_the_nearest_Rh_site_A": 0.31, "Bader_charge_e": 0.04}, "over_the_lowest_form_eV": {"r²SCAN": 0.0}}], "lowest_form_over_the_lowest_state_of_P_here_eV": {"r²SCAN": 0.02, "PBEsol": 0.0, "RPBE": 0.11}}, {"defect": "P in place of Rh, with one Rh vacancy", "searched": {"PET-MAD": {"starts": 292, "forms": 391, "paths": 978}, "r²SCAN": {"forms": 43, "paths": 36, "further_tops_looked_at": 51}}, "forms": [{"form": "A", "P": {"height_A": 0.5, "neighbours_A": {"Rh": [2.32, 2.33, 2.34, 2.37, 2.48, 2.51, 2.59]}, "next_atom_beyond_those_A": 3.16, "Voronoi_volume_A3": 14.5, "from_the_nearest_Rh_site_A": 1.51, "Bader_charge_e": 0.06}, "emptiest_Rh_site_before_it_was_emptied": {"height_A": 1.14, "neighbours_A": {"Rh": [2.47, 2.63, 2.64, 2.64, 2.65, 2.66, 2.66, 2.7, 2.73, 2.77]}, "next_atom_beyond_those_A": 3.42, "Voronoi_volume_A3": 14.5}, "nearest_atom_to_that_site_now_A": 1.73, "P_to_that_A": 1.73, "over_the_lowest_form_eV": {"r²SCAN": 0.0}}, {"form": "B", "P": {"height_A": 0.51, "neighbours_A": {"Rh": [2.32, 2.33, 2.34, 2.37, 2.48, 2.52, 2.6]}, "next_atom_beyond_those_A": 3.15, "Voronoi_volume_A3": 14.5, "from_the_nearest_Rh_site_A": 1.51, "Bader_charge_e": 0.07}, "emptiest_Rh_site_before_it_was_emptied": {"height_A": 1.15, "neighbours_A": {"Rh": [2.46, 2.63, 2.64, 2.64, 2.65, 2.66, 2.66, 2.7, 2.73, 2.77]}, "next_atom_beyond_those_A": 3.43, "Voronoi_volume_A3": 14.5}, "nearest_atom_to_that_site_now_A": 1.71, "P_to_that_A": 1.71, "over_the_lowest_form_eV": {"r²SCAN": 0.02}}, {"form": "C", "P": {"height_A": 1.46, "neighbours_A": {"Rh": [2.26, 2.33, 2.35, 2.37, 2.38]}, "next_atom_beyond_those_A": 2.7, "Voronoi_volume_A3": 14.6, "from_the_nearest_Rh_site_A": 0.32, "Bader_charge_e": 0.11}, "emptiest_Rh_site_before_it_was_emptied": {"height_A": 1.15, "neighbours_A": {"Rh": [2.46, 2.63, 2.64, 2.64, 2.65, 2.66, 2.66, 2.7, 2.73, 2.77]}, "next_atom_beyond_those_A": 3.43, "Voronoi_volume_A3": 14.5}, "nearest_atom_to_that_site_now_A": 1.65, "P_to_that_A": 2.66, "host_atoms_well_off_their_sites": 2, "over_the_lowest_form_eV": {"r²SCAN": 0.35}}, {"form": "D", "P": {"height_A": 1.43, "neighbours_A": {"Rh": [2.27, 2.34, 2.35, 2.41, 2.44]}, "next_atom_beyond_those_A": 2.72, "Voronoi_volume_A3": 14.2, "from_the_nearest_Rh_site_A": 0.3, "Bader_charge_e": 0.09}, "emptiest_Rh_site_before_it_was_emptied": {"height_A": 1.15, "neighbours_A": {"Rh": [2.46, 2.63, 2.64, 2.64, 2.64, 2.66, 2.66, 2.7, 2.72, 2.78]}, "next_atom_beyond_those_A": 3.42, "Voronoi_volume_A3": 14.5}, "nearest_atom_to_that_site_now_A": 1.71, "P_to_that_A": 2.6, "host_atoms_well_off_their_sites": 1, "over_the_lowest_form_eV": {"r²SCAN": 0.42}}, {"form": "E", "P": {"height_A": 0.6, "neighbours_A": {"Rh": [2.32, 2.33, 2.34, 2.44, 2.52, 2.57, 2.65, 2.69, 3.0]}, "next_atom_beyond_those_A": 3.4, "Voronoi_volume_A3": 13.5, "from_the_nearest_Rh_site_A": 1.45, "Bader_charge_e": 0.04}, "emptiest_Rh_site_before_it_was_emptied": {"height_A": 1.15, "neighbours_A": {"Rh": [2.46, 2.63, 2.64, 2.64, 2.65, 2.66, 2.66, 2.7, 2.73, 2.78]}, "next_atom_beyond_those_A": 3.42, "Voronoi_volume_A3": 14.5}, "nearest_atom_to_that_site_now_A": 1.6, "P_to_that_A": 3.55, "host_atoms_well_off_their_sites": 1, "over_the_lowest_form_eV": {"r²SCAN": 0.55}}, {"form": "F", "P": {"height_A": 1.0, "neighbours_A": {"Rh": [2.28, 2.35, 2.36, 2.37, 2.4, 2.42]}, "next_atom_beyond_those_A": 3.07, "Voronoi_volume_A3": 13.6, "from_the_nearest_Rh_site_A": 0.86, "Bader_charge_e": 0.08}, "emptiest_Rh_site_before_it_was_emptied": {"height_A": 1.15, "neighbours_A": {"Rh": [2.46, 2.63, 2.64, 2.64, 2.64, 2.66, 2.66, 2.7, 2.72, 2.78]}, "next_atom_beyond_those_A": 3.42, "Voronoi_volume_A3": 14.5}, "nearest_atom_to_that_site_now_A": 1.69, "P_to_that_A": 3.04, "host_atoms_well_off_their_sites": 1, "over_the_lowest_form_eV": {"r²SCAN": 0.63}}], "lowest_form_over_the_lowest_state_of_P_here_eV": {"r²SCAN": 0.78, "PBEsol": 0.97, "RPBE": 0.83}, "main_hops": [{"hop": 1, "between_forms": ["A", "one that isn't listed"], "atoms_that_move_A": [["Rh", 1.93], ["Rh", 1.66], ["P", 1.63]], "P_at_the_top": {"height_A": 0.98, "neighbours_A": {"Rh": [2.26, 2.28, 2.39, 2.39, 2.4, 2.57]}, "next_atom_beyond_those_A": 2.91, "Voronoi_volume_A3": 13.1, "Bader_charge_e": 0.09}, "top_over_the_lowest_form_eV": {"r²SCAN": 0.83}}, {"hop": 2, "between_forms": ["one that isn't listed", "one that isn't listed"], "atoms_that_move_A": [["Rh", 1.94], ["Rh", 1.67], ["P", 1.62]], "P_at_the_top": {"height_A": 0.97, "neighbours_A": {"Rh": [2.27, 2.28, 2.4, 2.4, 2.4, 2.54]}, "next_atom_beyond_those_A": 2.93, "Voronoi_volume_A3": 13.1, "Bader_charge_e": 0.09}, "top_over_the_lowest_form_eV": {"r²SCAN": 0.84}}, {"hop": 3, "between_forms": ["one that isn't listed", "one that isn't listed"], "atoms_that_move_A": [["P", 1.67], ["Rh", 1.65]], "P_at_the_top": {"height_A": 1.17, "neighbours_A": {"Rh": [2.29, 2.38, 2.39, 2.4, 2.49, 2.49, 2.6]}, "next_atom_beyond_those_A": 2.93, "Voronoi_volume_A3": 13.4, "Bader_charge_e": 0.07}, "top_over_the_lowest_form_eV": {"r²SCAN": 0.85}}, {"hop": 4, "between_forms": ["one that isn't listed", "one that isn't listed"], "atoms_that_move_A": [["Rh", 2.01], ["P", 1.59], ["Rh", 1.58], ["Rh", 1.45]], "P_at_the_top": {"height_A": 0.97, "neighbours_A": {"Rh": [2.26, 2.28, 2.39, 2.39, 2.4, 2.56]}, "next_atom_beyond_those_A": 2.93, "Voronoi_volume_A3": 13.1, "Bader_charge_e": 0.09}, "top_over_the_lowest_form_eV": {"r²SCAN": 0.86}}, {"hop": 5, "between_forms": ["one that isn't listed", "one that isn't listed"], "atoms_that_move_A": [["Rh", 1.76], ["P", 0.99]], "P_at_the_top": {"height_A": 1.17, "neighbours_A": {"Rh": [2.29, 2.37, 2.39, 2.4, 2.49, 2.5, 2.6]}, "next_atom_beyond_those_A": 2.93, "Voronoi_volume_A3": 13.4, "Bader_charge_e": 0.07}, "top_over_the_lowest_form_eV": {"r²SCAN": 0.87}}, {"hop": 6, "between_forms": ["C", "F"], "atoms_that_move_A": [["Rh", 1.69], ["P", 1.02]], "P_at_the_top": {"height_A": 1.17, "neighbours_A": {"Rh": [2.29, 2.38, 2.4, 2.4, 2.49, 2.49, 2.58]}, "next_atom_beyond_those_A": 2.94, "Voronoi_volume_A3": 13.4, "Bader_charge_e": 0.07}, "top_over_its_two_ends_eV": {"r²SCAN": [0.52, 0.24]}, "top_over_the_lowest_form_eV": {"r²SCAN": 0.88}}, {"hop": 7, "between_forms": ["E", "D"], "atoms_that_move_A": [["Rh", 1.7], ["P", 1.65]], "P_at_the_top": {"height_A": 1.18, "neighbours_A": {"Rh": [2.29, 2.38, 2.39, 2.4, 2.47, 2.5, 2.61]}, "next_atom_beyond_those_A": 2.92, "Voronoi_volume_A3": 13.4, "Bader_charge_e": 0.08}, "top_over_its_two_ends_eV": {"r²SCAN": [0.33, 0.46]}, "top_over_the_lowest_form_eV": {"r²SCAN": 0.88}}], "lowest_route_along_[310]": {"hops_in_a_repeat": 21, "repeat_A": {"[310]": 6.01, "[-130]": 0.0}, "highest_hop": 7, "migration_barrier_eV": {"r²SCAN": 0.88, "PBEsol": 0.84, "RPBE": 0.79}}, "lowest_route_along_[-130]": {"hops_in_a_repeat": 24, "repeat_A": {"[310]": 0.0, "[-130]": 6.01}, "highest_hop": 6, "migration_barrier_eV": {"r²SCAN": 0.88, "PBEsol": 0.83, "RPBE": 0.78}}}, {"defect": "P as an interstitial, or on a site beside an interstitial Rh atom", "searched": {"PET-MAD": {"starts": 260, "forms": 90, "paths": 766}, "r²SCAN": {"forms": 23, "paths": 11, "further_tops_looked_at": 20}}, "forms": [{"form": "A", "P": {"height_A": 0.01, "neighbours_A": {"Rh": [2.19, 2.19, 2.24, 2.25, 2.41, 2.43, 2.43, 2.43]}, "next_atom_beyond_those_A": 3.03, "Voronoi_volume_A3": 10.3, "from_the_nearest_Rh_site_A": 1.9, "Bader_charge_e": 0.19}, "over_the_lowest_form_eV": {"r²SCAN": 0.0}}, {"form": "B", "P": {"height_A": 1.54, "neighbours_A": {"Rh": [2.18, 2.21, 2.23, 2.25, 2.28, 2.31, 2.64, 2.77, 2.78]}, "next_atom_beyond_those_A": 3.44, "Voronoi_volume_A3": 10.5, "from_the_nearest_Rh_site_A": 0.78, "Bader_charge_e": 0.23}, "Rh_atom_farthest_off_a_site": {"height_A": 0.74, "neighbours_A": {"P": [2.18], "Rh": [2.52, 2.54, 2.56, 2.61, 2.67, 2.7, 2.81, 2.81, 2.94, 3.03]}, "next_atom_beyond_those_A": 3.56, "Voronoi_volume_A3": 13.7, "from_the_nearest_Rh_site_A": 1.49}, "P_to_that_A": 2.18, "host_atoms_well_off_their_sites": 8, "over_the_lowest_form_eV": {"r²SCAN": 0.01}}, {"form": "C", "P": {"height_A": 1.54, "neighbours_A": {"Rh": [2.18, 2.21, 2.23, 2.25, 2.28, 2.31, 2.64, 2.77, 2.79]}, "next_atom_beyond_those_A": 3.45, "Voronoi_volume_A3": 10.5, "from_the_nearest_Rh_site_A": 0.78, "Bader_charge_e": 0.23}, "Rh_atom_farthest_off_a_site": {"height_A": 0.74, "neighbours_A": {"P": [2.18], "Rh": [2.52, 2.54, 2.56, 2.61, 2.66, 2.7, 2.8, 2.81, 2.94, 3.03]}, "next_atom_beyond_those_A": 3.55, "Voronoi_volume_A3": 13.7, "from_the_nearest_Rh_site_A": 1.49}, "P_to_that_A": 2.18, "host_atoms_well_off_their_sites": 8, "over_the_lowest_form_eV": {"r²SCAN": 0.01}}, {"form": "D", "P": {"height_A": 0.94, "neighbours_A": {"Rh": [2.18, 2.25, 2.25, 2.27, 2.27, 2.5, 2.52]}, "next_atom_beyond_those_A": 3.05, "Voronoi_volume_A3": 11.4, "from_the_nearest_Rh_site_A": 1.35, "Bader_charge_e": 0.26}, "Rh_atom_farthest_off_a_site": {"height_A": 0.71, "neighbours_A": {"P": [2.27], "Rh": [2.51, 2.53, 2.58, 2.65, 2.66, 2.67, 2.71, 2.72, 2.81, 2.82]}, "next_atom_beyond_those_A": 3.62, "Voronoi_volume_A3": 13.4, "from_the_nearest_Rh_site_A": 1.38}, "P_to_that_A": 2.27, "host_atoms_well_off_their_sites": 4, "over_the_lowest_form_eV": {"r²SCAN": 0.01}}, {"form": "E", "P": {"height_A": 0.37, "neighbours_A": {"Rh": [2.18, 2.21, 2.23, 2.25, 2.28, 2.32, 2.64, 2.77, 2.79]}, "next_atom_beyond_those_A": 3.45, "Voronoi_volume_A3": 10.5, "from_the_nearest_Rh_site_A": 1.9, "Bader_charge_e": 0.23}, "over_the_lowest_form_eV": {"r²SCAN": 0.02}}, {"form": "F", "P": {"height_A": 0.35, "neighbours_A": {"Rh": [2.18, 2.21, 2.23, 2.25, 2.28, 2.31, 2.64, 2.76, 2.79]}, "next_atom_beyond_those_A": 3.44, "Voronoi_volume_A3": 10.5, "from_the_nearest_Rh_site_A": 1.91, "Bader_charge_e": 0.23}, "over_the_lowest_form_eV": {"r²SCAN": 0.02}}, {"form": "G", "P": {"height_A": 0.34, "neighbours_A": {"Rh": [2.18, 2.21, 2.22, 2.26, 2.28, 2.31, 2.66, 2.75, 2.77]}, "next_atom_beyond_those_A": 3.43, "Voronoi_volume_A3": 10.5, "from_the_nearest_Rh_site_A": 1.91, "Bader_charge_e": 0.23}, "over_the_lowest_form_eV": {"r²SCAN": 0.03}}, {"form": "H", "P": {"height_A": 0.94, "neighbours_A": {"Rh": [2.18, 2.25, 2.25, 2.27, 2.27, 2.49, 2.52]}, "next_atom_beyond_those_A": 3.06, "Voronoi_volume_A3": 11.4, "from_the_nearest_Rh_site_A": 1.33, "Bader_charge_e": 0.26}, "Rh_atom_farthest_off_a_site": {"height_A": 0.7, "neighbours_A": {"P": [2.27], "Rh": [2.51, 2.53, 2.58, 2.65, 2.66, 2.67, 2.72, 2.72, 2.8, 2.82]}, "next_atom_beyond_those_A": 3.62, "Voronoi_volume_A3": 13.4, "from_the_nearest_Rh_site_A": 1.39}, "P_to_that_A": 2.27, "host_atoms_well_off_their_sites": 4, "over_the_lowest_form_eV": {"r²SCAN": 0.05}}, {"form": "I", "P": {"height_A": 0.95, "neighbours_A": {"Rh": [2.18, 2.25, 2.25, 2.27, 2.27, 2.5, 2.51]}, "next_atom_beyond_those_A": 3.06, "Voronoi_volume_A3": 11.4, "from_the_nearest_Rh_site_A": 1.34, "Bader_charge_e": 0.26}, "Rh_atom_farthest_off_a_site": {"height_A": 0.7, "neighbours_A": {"P": [2.27], "Rh": [2.51, 2.53, 2.58, 2.65, 2.66, 2.67, 2.71, 2.73, 2.81, 2.82]}, "next_atom_beyond_those_A": 3.62, "Voronoi_volume_A3": 13.4, "from_the_nearest_Rh_site_A": 1.38}, "P_to_that_A": 2.27, "host_atoms_well_off_their_sites": 4, "over_the_lowest_form_eV": {"r²SCAN": 0.06}}], "lowest_form_over_the_lowest_state_of_P_here_eV": {"r²SCAN": 0.0, "PBEsol": 0.03, "RPBE": 0.0}, "main_hops": [{"hop": 1, "between_forms": ["A", "D"], "atoms_that_move_A": [["Rh", 1.38], ["Rh", 1.36], ["P", 1.32], ["Rh", 1.27], ["Rh", 1.17]], "P_at_the_top": {"height_A": 0.87, "neighbours_A": {"Rh": [2.16, 2.21, 2.24, 2.26, 2.27, 2.28]}, "next_atom_beyond_those_A": 2.83, "Voronoi_volume_A3": 11.5, "Bader_charge_e": 0.3}, "top_over_its_two_ends_eV": {"r²SCAN": [1.08, 1.07]}, "top_over_the_lowest_form_eV": {"r²SCAN": 1.08}}, {"hop": 2, "between_forms": ["C", "B"], "atoms_that_move_A": [["P", 2.92]], "P_at_the_top": {"height_A": 1.02, "neighbours_A": {"Rh": [2.16, 2.21, 2.24, 2.26, 2.27, 2.28]}, "next_atom_beyond_those_A": 2.85, "Voronoi_volume_A3": 11.5, "Bader_charge_e": 0.3}, "top_over_its_two_ends_eV": {"r²SCAN": [1.08, 1.08]}, "top_over_the_lowest_form_eV": {"r²SCAN": 1.09}}, {"hop": 3, "between_forms": ["F", "H"], "atoms_that_move_A": [["Rh", 1.37], ["Rh", 1.34], ["Rh", 1.29], ["Rh", 1.24], ["P", 0.99]], "P_at_the_top": {"height_A": 0.86, "neighbours_A": {"Rh": [2.16, 2.21, 2.24, 2.26, 2.27, 2.28]}, "next_atom_beyond_those_A": 2.84, "Voronoi_volume_A3": 11.5, "Bader_charge_e": 0.3}, "top_over_its_two_ends_eV": {"r²SCAN": [1.1, 1.07]}, "top_over_the_lowest_form_eV": {"r²SCAN": 1.12}}, {"hop": 4, "between_forms": ["I", "G"], "atoms_that_move_A": [["Rh", 1.36], ["Rh", 1.33], ["Rh", 1.3], ["Rh", 1.24], ["P", 1.0]], "P_at_the_top": {"height_A": 0.88, "neighbours_A": {"Rh": [2.16, 2.21, 2.24, 2.26, 2.26, 2.28]}, "next_atom_beyond_those_A": 2.86, "Voronoi_volume_A3": 11.6, "Bader_charge_e": 0.3}, "top_over_its_two_ends_eV": {"r²SCAN": [1.08, 1.1]}, "top_over_the_lowest_form_eV": {"r²SCAN": 1.13}}], "lowest_route_along_[310]": {"hops_in_a_repeat": 9, "repeat_A": {"[310]": 6.01, "[-130]": 0.0}, "highest_hop": 3, "migration_barrier_eV": {"r²SCAN": 1.12, "PBEsol": 1.25, "RPBE": 1.04}}, "lowest_route_along_[-130]": {"hops_in_a_repeat": 5, "repeat_A": {"[310]": 0.0, "[-130]": 6.01}, "highest_hop": 4, "migration_barrier_eV": {"r²SCAN": 1.13, "PBEsol": 1.26, "RPBE": 1.05}}}], "result": {"in the perfect crystal": {"carried_in_r²SCAN_by": "P in place of Rh, with one Rh vacancy", "activation_energy_eV": {"r²SCAN": 2.07, "PBEsol": 2.51, "RPBE": 1.89}}, "along [310]": {"carried_in_r²SCAN_by": "P as an interstitial, or on a site beside an interstitial Rh atom", "activation_energy_eV": {"r²SCAN": 1.12, "PBEsol": 1.28, "RPBE": 1.04}}, "along [-130]": {"carried_in_r²SCAN_by": "P as an interstitial, or on a site beside an interstitial Rh atom", "activation_energy_eV": {"r²SCAN": 1.13, "PBEsol": 1.29, "RPBE": 1.05}}, "segregation_energy_eV_negative_if_bound": {"r²SCAN": -1.27, "PBEsol": -1.19, "RPBE": -1.29}, "easiest_top_over_the_lowest_state_in_the_perfect_crystal_eV": {"r²SCAN": -0.15, "PBEsol": 0.09, "RPBE": -0.25}, "easiest_direction_less_the_perfect_crystal_eV": {"r²SCAN": -0.95, "PBEsol": -1.23, "RPBE": -0.86}, "agreement": "The methods agree on the sign. In r²SCAN, PBEsol and RPBE the activation energy is lower along the boundary. They span 0.37 eV, or 30% of the largest.", "with_the_segregation_energy_counted": {"about": "That difference plus the segregation energy is the change in the activation energy of the flux of P, while it's dilute and in equilibrium with the perfect crystal. A strongly bound one soon fills its sites, and then gains less.", "easiest_direction_less_the_perfect_crystal_eV": {"r²SCAN": -2.22, "PBEsol": -2.42, "RPBE": -2.15}, "agreement": "The methods agree on the sign. In r²SCAN, PBEsol and RPBE that flux has a lower activation energy along the boundary. They span 0.27 eV, or 11% of the largest."}, "log10_rates": {"about": "The common logarithm of (kT/h) exp(−E/kT), per second, with that activation energy as E. The prefactor is assumed, and entropies and correlation are left out, so it may be off by a few powers of ten.", "at_100_C": {"easiest direction": {"r²SCAN": -2.2, "PBEsol": -4.4, "RPBE": -1.2, "spread": 3.2}, "perfect crystal": {"r²SCAN": -15.1, "PBEsol": -21.0, "RPBE": -12.6, "spread": 8.4}}, "at_400_C": {"easiest direction": {"r²SCAN": 4.8, "PBEsol": 3.6, "RPBE": 5.4, "spread": 1.8}, "perfect crystal": {"r²SCAN": -2.4, "PBEsol": -5.6, "RPBE": -1.0, "spread": 4.6}}}}, "structures": {"of": "P as an interstitial, or on a site beside an interstitial Rh atom, at the boundary, relaxed in r²SCAN", "cell_A": [[6.0093, 6.0093, 0.0], [-6.0093, 6.0093, 0.0], [-1.7949, 2.9904, 29.013]], "boundary_at_z_A": 14.51, "symbols": "Rh Rh Rh Rh Rh Rh Rh Rh Rh Rh Rh Rh Rh Rh Rh Rh Rh Rh Rh Rh Rh Rh Rh Rh Rh Rh Rh Rh Rh Rh Rh Rh Rh Rh Rh Rh Rh Rh Rh Rh Rh Rh Rh Rh Rh Rh Rh Rh Rh Rh Rh Rh Rh Rh Rh Rh Rh Rh Rh Rh Rh Rh Rh Rh Rh Rh Rh Rh Rh Rh Rh Rh Rh Rh Rh Rh Rh Rh Rh Rh Rh Rh Rh Rh Rh Rh Rh Rh Rh Rh Rh Rh Rh Rh Rh Rh Rh Rh Rh Rh Rh Rh Rh Rh Rh Rh Rh Rh Rh Rh Rh Rh Rh Rh Rh Rh Rh Rh Rh Rh Rh Rh Rh Rh Rh Rh Rh Rh Rh Rh Rh Rh Rh Rh Rh Rh Rh Rh Rh Rh Rh Rh Rh Rh Rh Rh Rh Rh Rh Rh P", "lowest_form_A": [[1.2, 3.61, 0.05], [4.21, 0.6, 1.85], [1.78, 5.39, 2.1], [0.62, 1.82, 2.1], [5.42, 4.19, 2.1], [2.99, 3.03, 2.1], [1.83, 5.38, 28.81], [4.2, 4.18, 28.82], [0.62, 3.02, 28.82], [2.99, 7.82, 28.82], [1.2, 9.62, 0.05], [4.21, 6.61, 1.85], [1.78, 11.4, 2.1], [0.62, 7.83, 2.1], [5.42, 10.2, 2.1], [2.99, 9.04, 2.1], [1.83, 11.4, 28.81], [4.2, 10.19, 28.82], [0.62, 9.03, 28.82], [2.99, 13.83, 28.82], [4.82, 2.41, 3.9], [3.62, 4.84, 3.91], [2.43, 1.21, 3.91], [0.0, 6.03, 3.91], [1.22, 3.62, 3.94], [5.43, 4.24, 5.81], [0.63, 1.83, 5.81], [3.04, 3.03, 5.81], [4.24, 6.64, 5.81], [1.84, 5.45, 5.81], [4.86, 2.45, 7.7], [0.04, 6.05, 7.71], [2.46, 1.25, 7.71], [3.65, 4.85, 7.7], [1.24, 3.65, 7.7], [4.27, 6.69, 9.57], [1.88, 5.47, 9.58], [0.67, 1.86, 9.61], [5.48, 4.28, 9.6], [3.06, 3.06, 9.6], [4.91, 2.48, 11.46], [0.1, 6.07, 11.48], [2.47, 7.27, 11.52], [3.68, 4.93, 11.44], [1.27, 3.7, 11.48], [3.12, 3.22, 13.26], [-0.55, 4.25, 13.32], [4.28, 6.68, 13.37], [1.83, 5.49, 13.59], [4.79, 2.34, 15.43], [1.14, 7.08, 15.68], [3.53, 5.91, 15.65], [-0.06, 4.74, 15.7], [2.27, 3.56, 15.66], [-0.67, 6.53, 17.52], [0.49, 2.91, 17.54], [4.12, 4.11, 17.51], [2.93, 7.73, 17.5], [1.73, 5.32, 17.55], [2.34, 3.51, 19.42], [-0.08, 4.73, 19.42], [3.52, 5.92, 19.45], [-1.28, 2.31, 19.44], [1.13, 7.14, 19.42], [4.14, 4.13, 21.32], [2.94, 7.74, 21.32], [0.54, 2.94, 21.32], [1.74, 5.34, 21.32], [-0.65, 6.55, 21.32], [-1.25, 2.35, 23.21], [2.36, 3.55, 23.21], [-0.04, 4.76, 23.21], [1.16, 7.16, 23.21], [3.56, 5.95, 23.21], [-0.63, 6.57, 25.1], [2.98, 7.77, 25.1], [4.19, 4.17, 25.1], [0.56, 2.96, 25.1], [1.77, 5.38, 25.1], [2.39, 3.58, 26.97], [3.61, 5.99, 27.01], [-0.02, 4.8, 27.01], [1.18, 7.18, 27.01], [-1.21, 8.38, 27.01], [4.82, 8.42, 3.9], [3.63, 10.85, 3.9], [2.43, 7.22, 3.91], [0.0, 12.04, 3.91], [1.22, 9.63, 3.94], [5.43, 10.25, 5.81], [0.63, 7.83, 5.81], [3.04, 9.04, 5.81], [4.24, 12.65, 5.81], [1.84, 11.46, 5.81], [4.86, 8.46, 7.7], [0.05, 12.06, 7.7], [2.46, 7.27, 7.7], [3.64, 10.86, 7.7], [1.24, 9.66, 7.71], [4.26, 12.67, 9.6], [1.86, 11.48, 9.61], [0.67, 7.86, 9.6], [5.47, 10.28, 9.6], [3.05, 9.07, 9.6], [4.88, 8.47, 11.48], [0.07, 12.09, 11.51], [2.47, 13.28, 11.49], [3.67, 10.88, 11.5], [1.28, 9.7, 11.52], [3.11, 9.06, 13.34], [-0.54, 10.3, 13.32], [0.68, 7.94, 13.37], [4.42, 12.64, 13.34], [1.85, 11.42, 13.59], [4.71, 8.36, 15.43], [0.97, 13.08, 15.76], [3.57, 11.78, 15.68], [-0.09, 10.73, 15.71], [2.26, 9.51, 15.65], [-0.73, 12.52, 17.58], [0.5, 8.91, 17.51], [4.13, 10.09, 17.54], [2.94, 13.73, 17.53], [1.71, 11.29, 17.57], [2.34, 9.52, 19.42], [-0.08, 10.73, 19.43], [3.54, 11.94, 19.41], [-1.27, 8.33, 19.41], [1.14, 13.14, 19.42], [4.15, 10.15, 21.31], [2.95, 13.75, 21.32], [0.54, 8.95, 21.31], [1.75, 11.35, 21.32], [-0.65, 12.55, 21.32], [-1.25, 8.36, 23.21], [2.36, 9.56, 23.21], [-0.04, 10.76, 23.21], [1.16, 13.17, 23.21], [3.56, 11.96, 23.21], [-0.63, 12.58, 25.1], [2.98, 13.78, 25.1], [4.19, 10.18, 25.1], [0.57, 8.97, 25.1], [1.77, 11.39, 25.1], [2.39, 9.59, 26.97], [3.61, 12.0, 27.01], [-0.01, 10.81, 27.01], [1.18, 13.19, 27.01], [-1.21, 14.38, 27.01], [0.63, 1.92, 13.36], [2.72, 1.48, 14.52]], "top_of_the_easiest_route_A": [[1.2, 3.61, 0.05], [4.21, 0.6, 1.85], [1.78, 5.39, 2.1], [0.62, 1.82, 2.1], [5.42, 4.19, 2.1], [2.99, 3.03, 2.1], [1.83, 5.38, 28.81], [4.2, 4.18, 28.82], [0.62, 3.02, 28.82], [2.99, 7.82, 28.82], [1.2, 9.62, 0.05], [4.21, 6.61, 1.85], [1.78, 11.4, 2.1], [0.62, 7.83, 2.1], [5.42, 10.2, 2.1], [2.99, 9.04, 2.1], [1.83, 11.4, 28.81], [4.2, 10.19, 28.82], [0.62, 9.03, 28.82], [2.99, 13.83, 28.82], [4.8, 2.38, 3.9], [3.6, 4.81, 3.91], [2.41, 1.18, 3.91], [-0.02, 6.0, 3.9], [1.2, 3.59, 3.95], [5.39, 4.18, 5.8], [0.59, 1.77, 5.81], [3.0, 2.97, 5.81], [4.19, 6.58, 5.82], [1.8, 5.39, 5.82], [4.8, 2.37, 7.7], [-0.02, 5.98, 7.7], [2.4, 1.17, 7.7], [3.59, 4.76, 7.69], [1.18, 3.57, 7.7], [4.17, 6.55, 9.58], [1.81, 5.35, 9.58], [0.59, 1.73, 9.58], [5.38, 4.14, 9.62], [3.0, 2.95, 9.61], [4.71, 2.32, 11.6], [0.03, 5.96, 11.43], [2.37, 7.16, 11.48], [3.56, 4.74, 11.54], [1.21, 3.54, 11.4], [3.04, 2.0, 13.86], [-0.7, 3.96, 13.38], [0.48, 1.56, 13.34], [4.19, 6.57, 13.31], [1.83, 5.71, 13.66], [4.92, 2.5, 15.53], [1.27, 7.3, 15.71], [3.65, 6.06, 15.7], [0.0, 4.94, 15.65], [2.44, 3.74, 15.69], [-0.57, 6.69, 17.52], [0.6, 3.08, 17.5], [4.27, 4.27, 17.54], [3.05, 7.88, 17.52], [1.83, 5.47, 17.55], [2.43, 3.66, 19.41], [0.02, 4.86, 19.41], [3.63, 6.06, 19.43], [-1.17, 2.46, 19.41], [1.23, 7.28, 19.43], [4.22, 4.25, 21.32], [3.03, 7.85, 21.32], [0.63, 3.05, 21.31], [1.82, 5.45, 21.32], [-0.57, 6.65, 21.32], [-1.19, 2.44, 23.21], [2.42, 3.64, 23.21], [0.02, 4.84, 23.21], [1.22, 7.25, 23.21], [3.62, 6.03, 23.21], [-0.59, 6.63, 25.1], [3.02, 7.82, 25.1], [4.23, 4.23, 25.1], [0.61, 3.02, 25.1], [1.82, 5.43, 25.1], [2.41, 3.61, 26.97], [3.63, 6.02, 27.01], [0.0, 4.83, 27.01], [1.2, 7.21, 27.01], [-1.19, 8.4, 27.01], [4.8, 8.39, 3.9], [3.61, 10.82, 3.91], [2.41, 7.2, 3.91], [-0.02, 12.01, 3.91], [1.2, 9.61, 3.94], [5.39, 10.19, 5.82], [0.59, 7.78, 5.8], [3.0, 8.99, 5.81], [4.2, 12.59, 5.81], [1.8, 11.4, 5.81], [4.8, 8.37, 7.72], [-0.02, 11.97, 7.7], [2.39, 7.19, 7.71], [3.59, 10.78, 7.7], [1.18, 9.58, 7.71], [4.18, 12.58, 9.62], [1.78, 11.36, 9.59], [0.58, 7.78, 9.62], [5.37, 10.18, 9.59], [2.97, 8.99, 9.61], [4.77, 8.33, 11.43], [-0.04, 11.94, 11.45], [2.37, 13.12, 11.47], [3.62, 10.78, 11.53], [1.18, 9.61, 11.52], [2.98, 8.91, 13.36], [-0.65, 10.2, 13.37], [0.57, 7.95, 13.36], [4.71, 12.32, 13.52], [1.89, 11.38, 13.62], [4.81, 8.43, 15.48], [1.23, 13.25, 15.72], [3.59, 12.07, 15.72], [0.04, 10.89, 15.68], [2.41, 9.69, 15.68], [-0.58, 12.69, 17.52], [0.64, 9.08, 17.54], [4.23, 10.27, 17.51], [3.05, 13.9, 17.52], [1.82, 11.47, 17.56], [2.44, 9.66, 19.43], [0.03, 10.87, 19.45], [3.64, 12.08, 19.42], [-1.17, 8.47, 19.43], [1.23, 13.28, 19.42], [4.23, 10.26, 21.31], [3.03, 13.86, 21.31], [0.62, 9.06, 21.32], [1.83, 11.46, 21.32], [-0.58, 12.67, 21.32], [-1.19, 8.44, 23.21], [2.42, 9.65, 23.21], [0.02, 10.85, 23.21], [1.22, 13.26, 23.21], [3.62, 12.04, 23.21], [-0.59, 12.64, 25.1], [3.02, 13.83, 25.1], [4.23, 10.24, 25.1], [0.61, 9.03, 25.1], [1.81, 11.44, 25.1], [2.41, 9.62, 26.97], [3.63, 12.03, 27.01], [0.0, 10.84, 27.01], [1.2, 13.22, 27.01], [-1.19, 14.42, 27.01], [1.49, 3.58, 13.64]]}, "run_times": ["search for forms and paths on the learned potential PET-MAD, 33 runs (107 to 151 atoms): 2 to 1,956 s each on 8 vCPUs (AMD EPYC, Intel Xeon).", "search for forms and paths on the learned potential PET-MAD, 2 runs (149 to 151 atoms): 5,055 to 6,259 s each on 16 vCPUs (AMD EPYC).", "force constants on the learned potential PET-MAD, from which DFT's optimiser starts, 36 runs (149 to 151 atoms): 37 to 344 s each on 8 vCPUs (AMD EPYC, Intel Xeon).", "r²SCAN relaxations of forms, paths and saddles in the DFT code, 44 runs (149 to 151 atoms): 13 to 177 s each on one H100.", "r²SCAN single point, with a search for lower electronic states, in the DFT code, 33 runs (107 to 151 atoms): 33 to 100 s each on one H100.", "PBEsol stresses of the perfect crystal, for its lattice, in the DFT code (1 atoms): 6 s on 16 vCPUs (AMD EPYC).", "PBEsol single point, with a search for lower electronic states, in the DFT code, 13 runs (149 to 151 atoms): 29 to 38 s each on one H100.", "RPBE stresses of the perfect crystal, for its lattice, in the DFT code (1 atoms): 5 s on 16 vCPUs (AMD EPYC).", "RPBE single point, with a search for lower electronic states, in the DFT code, 13 runs (149 to 151 atoms): 28 to 39 s each on one H100.", "r²SCAN single point, with a search for lower electronic states, in the DFT code, 2 runs (108 to 150 atoms): 39 to 83 s each on one H200.", "PBEsol single point, with a search for lower electronic states, in the DFT code (150 atoms): 30 s on one H200.", "RPBE single point, with a search for lower electronic states, in the DFT code (150 atoms): 29 s on one H200.", "r²SCAN relaxations of forms, paths and saddles in the DFT code, 11 runs (107 to 109 atoms): 252 to 2,412 s each on 8 vCPUs (AMD EPYC, Intel Xeon).", "PBEsol single point, with a search for lower electronic states, in the DFT code, 6 runs (107 to 109 atoms): 139 to 561 s each on 8 vCPUs (AMD EPYC, AMD EPYC 9755).", "RPBE single point, with a search for lower electronic states, in the DFT code, 6 runs (107 to 109 atoms): 259 to 474 s each on 8 vCPUs (AMD EPYC, AMD EPYC 9755)."]}